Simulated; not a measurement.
{"formula": "Cs2LiInCl6", "space_group": "R-3m", "property": "lattice thermal conductivity", "of": {"temperature_K": 300}, "method": {"name": "the phonons' Boltzmann equation with three-phonon, four-phonon and isotope scattering, and wave-like tunnelling between branches, on forces from r²SCAN+rVV10", "program": "The DFT code, phono3py 4.13 and FourPhonon 1.3, with our own scripts for the force constants", "known_error": "In our tests near 300 K, some in PBEsol, crystals that were too anharmonic for this method or had imaginary modes came out at 0.3 to 4 times the measured value."}, "notes": ["An element's sites are numbered in the order in which the structure lists them.", "Wavevectors q are in the reciprocal axes of the conventional cell.", "The remaining notes are on the crystal's structure and ground state.", "The gap of a halide in r²SCAN+rVV10 is typically 25 to 35% too narrow, by our tests."], "caution": "Some of these results are doubtful; see the notes after them.", "structure": {"cell": {"a": 7.253, "c": 35.947}, "sites": [["Cs", "6c", 0, 0, 0.1261], ["Cs", "6c", 0, 0, 0.2901], ["Li", "6c", 0, 0, 0.4119], ["In", "3a", 0, 0, 0], ["In", "3b", 0, 0, 0.5], ["Cl", "18h", 0.1604, 0.8396, 0.4579], ["Cl", "18h", 0.1639, 0.8361, 0.0405]], "relaxed_in": "r²SCAN+rVV10", "starting_structure": "a measured one from the Crystallography Open Database"}, "values": {"conductivity_W_per_m_K": null}, "ground_state": {"method": "r²SCAN+rVV10", "program": "dft", "energy_above_hull_meV_per_atom": 0, "magnetic_order": "none"}, "notes_on_the_results": {"notes": ["The conductivity isn't settled, since at 300 K the calculated widths of its phonons are on average 10.3% of their frequencies, and we trust this perturbation theory only up to 8%. The fitted force constants give no imaginary phonon.", "The solution itself came to 0.59 W/(m K), as a mean over directions. That and the figures below may be far off, and count as no values. In our tests, crystals that were too anharmonic mostly came out at 0.4 to 0.9 times their measured conductivities, but CuI at 4 times. The force constants were fitted to the forces in 70 randomly displaced supercells, with Born charges found by perturbation theory with r²SCAN.", "By direction, the solution came to 0.60 W/(m K) in the plane of a and b, and 0.57 along c.", "The heat capacity is 1.45 MJ/(m³ K). In displacements as large as classical thermal motion's, the cubic forces are 26% of the harmonic ones. The strongest bonds set that figure, which says little of a loosely held atom. Over all the modes, most of which carry little heat, the phonons' widths are on average 10.3% of their frequencies. Four-phonon collisions make 14% of the scattering of those that carry the heat.", "Half of the heat is carried by phonons below 27 cm⁻¹, and nine tenths below 63, in a spectrum that reaches 316. Half is carried by free paths of over 9.6 nm, in modes that hold 0.62% of the heat capacity. Half is carried by phonons that are faster than 1.7 km/s, and half by those that live longer than 5.3 ps. These medians follow whichever modes still carry the heat, so more scattering can raise them.", "By frequency, in steps of 20 cm⁻¹ from zero, the shares of the heat are 25, 50, 14, 4, 2 and 1%, with 5% above 120. By branch, counted from the lowest at each wavevector, the first 6 carry 22, 26, 26, 4, 6 and 1%, and the other 54 together 15%.", "These are the 8 modes with the largest shares of the heat on this mesh of 441 wavevectors, each with its number of equivalent wavevectors, its frequency, speed and lifetime, and their joint share: branch 3 at q = (1/7, 0, 0), ×6, 25 cm⁻¹, 3.1 km/s, 10 ps, 5.7%; branch 3 at q = (1/7, 0, 1/3), ×6, 26 cm⁻¹, 3.0 km/s, 8.4 ps, 4.0%; branch 3 at q = (0, 1/7, 1/3), ×6, 26 cm⁻¹, 3.0 km/s, 8.0 ps, 3.7%; branch 3 at q = (0, 0, 1/3), ×2, 11 cm⁻¹, 3.6 km/s, 42 ps, 3.5%; branch 2 at q = (1/7, 0, 0), ×6, 14 cm⁻¹, 1.8 km/s, 14 ps, 2.8%; branch 2 at q = (0, 1/7, 1/3), ×6, 16 cm⁻¹, 1.9 km/s, 13 ps, 2.5%; branch 2 at q = (1/7, 0, 1/3), ×6, 15 cm⁻¹, 1.9 km/s, 12 ps, 2.2%; branch 1 at q = (1/7, 0, 0), ×6, 13 cm⁻¹, 1.7 km/s, 12 ps, 2.2%. The modes nearest Γ also stand for the longer waves that the mesh misses, so their shares, and those of the lowest frequencies, depend on the mesh.", "It would be 12% higher without four-phonon scattering, the same with one isotope of each element, and the same by relaxation times, which treat every collision as resisting the flow. Tunnelling between modes gives 35% of it, or 0.21 W/(m K), which is left out of the shares of the heat above. Our own correction for the longest sound waves, which phono3py's mesh samples poorly, gives 8% of the conductivity. In grains of 100 nm, whose walls scatter every phonon, it is 0.53 W/(m K), or 90% as much. That includes 0.21 W/(m K) of tunnelling, which was calculated again with the walls' scattering added to the modes' widths. Of the heat in those grains, tunnelling aside, half is carried below 30 cm⁻¹ and nine tenths below 73, and the lowest three branches carry 71%. With tunnelling, the conductivity within such a grain is 0.55 W/(m K) along a, 0.55 along b and 0.51 along c. Tunnelling isn't calculated again for the mean values without four-phonon scattering and with one isotope of each element, but is held at 0.21 W/(m K).", "By the fitted force constants, the lowest optical mode at Γ is 37 cm⁻¹, moving the atoms mostly perpendicular to c, with 51% of its kinetic energy on Cs (26% on Cs2 and 25% on Cs1), 29% on Cl (15% on Cl2 and 14% on Cl1) and 20% on In (11% on In2); and the lowest mode of the waves that double the cell, at q = (0, 0, 3/2), is 22 cm⁻¹, moving the atoms mostly perpendicular to c, with 47% of its kinetic energy on Cs (42% on Cs2), 35% on Cl (32% on Cl2) and 17% on In (17% on In1). Under 40 cm⁻¹ the fit can be off by tens of cm⁻¹, and can hide a weak instability. A mode can be low because its atoms are heavy, so these shares needn't show which atom is held most loosely.", "At 300 K its phonons are strongly damped. Heat then also shifts their frequencies, which is left out, and can change the value by a third or more.", "A separate calculation of its harmonic spectrum, by frozen waves, found no imaginary mode at its own wavevectors.", "The remaining notes are on the crystal's structure and ground state.", "Learned potentials relaxed some other structures of this formula and put them higher, and DFT didn't calculate them, so one may still be lower."]}, "run_times": {"this_property": ["Drawing of randomly displaced supercells: 1 s on 4 vCPUs (AMD EPYC).", "r²SCAN+rVV10 single point, 70 runs: from 7 s (60 atoms, 2 k-points) to 28 s (100 atoms, 6 k-points) on 16 vCPUs (AMD EPYC), summing to 14 min.", "r²SCAN+rVV10 single point, 4 runs (60 atoms, 1 k-point): 12 to 19 s each on 4 vCPUs, summing to 63 s.", "r²SCAN DFPT permittivity and Born charges with their ground state (20 atoms, 25 k-points, further k-points of its own for the field's response): 14 s on 16 vCPUs (AMD EPYC).", "phono3py and FourPhonon, phonon Boltzmann transport with three-phonon scattering and randomly sampled four-phonon processes, after a fit of force constants to given forces (20 atoms, 441 three-phonon q-points): 6.1 min on 16 vCPUs (Intel Xeon).", "Together these used 5.4 vCPU-hours."]}}